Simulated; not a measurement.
{"formula": "Y3C", "space_group": "Immm", "property": "surface energy and work function", "of": {"face": "(0 1 1)", "terminations": ["Y, with C at 0.68 Å beneath it as cut", "Y, with Y at 1.61 Å and C at 2.29 Å beneath it as cut"]}, "method": {"name": "r²SCAN+rVV10 on a slab", "program": "dft", "known_error": "In our r²SCAN tests on four faces of Fe and Ni, work functions were 0.25 to 1.0 eV too low, and Fe's mean surface energy matched measurement; other magnets' are untested."}, "notes": ["The slab was started in the crystal's magnetic order, and no other was tried at the face.", "The surface stress is rough: in our test on one face of a metal, it went from 0.8 to 1.9 N/m with the mesh and the thickness.", "Layers, chains or molecules can stay where the learned potential left them, with forces under the limit, so the outer atoms' moves are unsure.", "The cut breaks 17.8 Y–Y (3.52 Å) and 4.5 Y–C (2.51 Å) bonds per nm², for the two new faces together.", "The slab's two sides differ, so its energy and stress are their means, and any pair of numbers is in the order of the terminations.", "The slab is bare and stoichiometric. A learned potential (PET-OMat) chose its cut and starting positions, from which r²SCAN+rVV10 relaxed it, with its middle held. A reconstruction may have been missed, and no other thickness was tried.", "The remaining notes are on the crystal's structure and ground state.", "r²SCAN+rVV10 can give a metal moments that are too large, or that the real one lacks, and can choose the wrong order."], "structure": {"cell": {"a": 3.63, "b": 5.02, "c": 11.316}, "sites": [["Y", "2a", 0, 0, 0], ["Y", "4i", 0, 0, 0.3515], ["C", "2d", 0.5, 0, 0.5]], "relaxed_in": "r²SCAN+rVV10", "starting_structure": "a calculated one from the Alexandria database", "slab": {"atoms": 24, "thickness_A": 13.8, "surface_cell": {"a": 3.63, "b": 12.38, "gamma": 90.0}}}, "values": {"mean_surface_energy_J_per_m2": 1.12, "work_function_eV": [2.6, 3.01], "mean_tensile_surface_stress_averaged_over_directions_N_per_m": 0.9, "outer_atoms_move_out_from_slab_middle_A": [{"Y": -0.01}, {"Y": -0.21}]}, "ground_state": {"method": "r²SCAN+rVV10", "program": "dft", "energy_above_hull_meV_per_atom": 51, "magnetic_order": "antiferromagnetic"}, "notes_on_the_results": {"notes": ["Another cut of this face gives 1.12 J/m²."]}, "run_times": {"this_property": ["The learned potential PET-OMat, first guess at the structure, which DFT may not use (8 atoms): 8 s on 4 vCPUs (AMD EPYC).", "The learned potential PET-OMat, screening and relaxations of candidate slabs, 3 runs (at most 96 atoms): from 40 s (1 face) to 4.4 min (14 faces) on 16 vCPUs (AMD EPYC), summing to 6.2 min.", "r²SCAN+rVV10 relaxation in a fixed cell (8 atoms, 80 k-points, spin-polarised, cell with vacuum, 5 steps): 72 s on 4 vCPUs (Intel Xeon 6975P-C).", "r²SCAN+rVV10 relaxation in a fixed cell, 4 runs (spin-polarised, cell with vacuum, 5 steps): from 1.9 min (24 atoms, 30 k-points) to 11 min (32 atoms, 20 k-points) on 16 vCPUs, summing to 20 min.", "r²SCAN+rVV10 single point (8 atoms, 165 k-points, spin-polarised, cell with vacuum): 1.9 min on 4 vCPUs (Intel Xeon 6975P-C).", "r²SCAN+rVV10 single point, 7 runs (spin-polarised): from 17 s (8 atoms, 1,125 k-points) to 12 min (32 atoms, 45 k-points, cell with vacuum) on 16 vCPUs, summing to 28 min.", "Together these used 15 vCPU-hours.", "These runs were for 5 cuts of its faces together."]}}